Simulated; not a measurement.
{"material": "amorphous SiO₂/largely crystalline HfO₂ with an oxide layer of 75% Yb and 25% Be", "family": "dipole layers between amorphous silica and largely crystalline hafnia", "design": {"dopant": "Be", "codopant": "Yb", "share": 75}, "added_cations_1e14_per_cm2": {"Be": 1.81, "Yb": 5.44}, "method": "Learned potentials made this structure. NEP89 quenched the two films, and PET-MAD relaxed them, and then, with every mass set to 25 u, melted the middle of the stack at 5000 K, held it at 3200 K for 4.5 ps, cooled it to 1400 K in 9 ps and then to 100 K, and relaxed it. r²SCAN in VASP at 420 eV (PAW, Γ point, dipole correction) then relaxed it for up to 12 steps, towards 0.12 eV/Å. Atoms tagged 0 stayed where the potentials put them, and those tagged 2 moved as one body. A threshold shift is the vacuum step of a blank, which is the same stack with a layer of HfO₂, less this stack's. The learned potential is poor for open 4f shells, so it melted Lu in place of Yb, and only the DFT relaxation tells the two apart. There Yb is trivalent, with its 4f electrons held in the core, so their levels are left out of the gap. Our DFT code has no PAW file of Eu, Gd or Yb with 4f in the core, so VASP calculated these cells. The undoped ones are our DFT code's.", "check_against_measurements": "This method missed its check: for six elements, differences between mean shifts were 0.32 V off, where 0.25 was allowed and predicting no change gives 0.44. That supports a large change's direction, and not its size. The other quantities are unchecked. No measured shift was compared for Be. No measured shift was compared for Yb.", "limits": "There is no silicon channel, gate metal or fixed charge, and the layer was put at the interface by hand. The potentials have no explicit long-range electrostatics. PET-MAD's energies favour large dipoles more than r²SCAN's do, so it probably exaggerates differences between layers. The slab's free faces can set its gap. The melt's height is fixed by an assumed volume for each oxide, which the added thickness mostly repeats.", "note": "This is one small glass. Its step scatters from glass to glass by 0.6 to 1.2 V, depending on the layer, so only the mean of many is a prediction. A state's shares are of its weight inside VASP's PAW spheres, and another division would give other shares.", "zero_of_the_shifts": "The blank only adds HfO₂ to HfO₂, which should shift nothing, yet its vacuum step lies 0.26 ± 0.05 V from that of the stack with no layer, for an unknown cause. So the zero of these shifts is unsure by about that much, and those from the blank were mostly more negative than the measured ones.", "threshold_shift_of_all_cells_V": {"mean": -0.31, "standard_error": 0.082, "cells": 125, "mean_from_the_stack_with_no_layer": -0.051}, "r2SCAN": {"vacuum_step_hafnia_less_silica_eV": -1.5, "slab_gap_eV": 3.464, "highest_filled_state_shares": {"O": 0.91, "Si": 0.01, "Hf": 0.01, "Yb": 0.07, "Be": 0.0}, "lowest_empty_state_shares": {"O": 0.14, "Si": 0.0, "Hf": 0.86, "Yb": 0.0, "Be": 0.0}, "threshold_shift_V": 0.271, "largest_force_left_eV_per_angstrom": 0.088, "dopants": {"Be": {"effective_coordination_number": 2.92, "oxygen_bond_angstrom": 1.559, "share_of_its_oxygens_on_Si": 0.8, "share_of_its_oxygens_on_Hf": 0.0}, "Yb": {"effective_coordination_number": 4.74, "oxygen_bond_angstrom": 2.169, "share_of_its_oxygens_on_Si": 0.36, "share_of_its_oxygens_on_Hf": 0.59}}, "Si_O_Si_bridges": 41, "oxygens_on_one_Si": 13, "O_O_bonds": 0}, "structure_from_the_learned_potentials": {"cell_angstrom": [10.5, 10.5, 29.0], "elements": "O Si O O Si Si O O O O O Si O Si O Si O O Si O O O O Si Si O Si O Si O Si O O O Si Si O O Si O O O Si O Si O Si Si Si O O O Si Si O O O Si O O O O O O O Si O O O O O O O O O Hf Hf O O O O O O O O Hf O O O O O O O Hf O O O O O O Hf Hf O O O O Hf O Hf Hf O O O Hf Hf O O O O Hf O O O Hf O Hf O O O Hf Hf Hf O Hf O Hf O Hf Hf Hf Hf O O Hf O O Yb O O Yb Yb O Be O Yb O O Be O O O Yb Yb", "tags": "1000001100100110001011011011110010101011100100010011000011100010000010102122111222221221122212122111122111111221111212211121222222222211112211111111111111111111111", "positions_angstrom": [[8.239, 9.454, 9.782], [5.124, 1.172, 6.366], [5.323, 3.706, 8.704], [8.865, 1.651, 6.069], [7.66, 2.62, 6.588], [10.136, 1.412, 7.039], [2.426, 5.104, 16.377], [3.482, 1.145, 10.346], [8.237, 4.099, 6.335], [4.528, 6.225, 8.71], [8.241, 1.558, 19.538], [8.641, 9.618, 8.196], [7.549, 8.554, 5.344], [5.529, 8.817, 13.32], [8.689, 3.535, 11.92], [0.167, 6.698, 8.73], [8.772, 8.165, 7.494], [3.753, 8.69, 9.171], [2.966, 10.172, 9.627], [9.89, 0.076, 7.917], [1.194, 2.445, 10.348], [0.624, 3.872, 13.487], [0.75, 8.021, 7.934], [9.726, 7.226, 11.698], [2.775, 8.601, 17.245], [2.434, 0.303, 8.229], [7.23, 8.562, 10.762], [8.153, 7.568, 11.615], [1.576, 9.052, 12.08], [3.226, 3.964, 9.918], [5.025, 7.752, 8.754], [9.002, 6.321, 5.525], [6.547, 2.143, 10.464], [10.246, 2.674, 8.067], [7.931, 2.137, 11.417], [6.013, 2.256, 8.9], [0.034, 8.481, 12.259], [3.163, 4.462, 7.306], [10.348, 2.284, 9.624], [1.749, 9.688, 10.55], [6.21, 9.181, 11.865], [3.552, 1.296, 5.985], [1.809, 5.321, 7.004], [4.111, 8.43, 16.298], [9.44, 5.14, 6.554], [1.423, 5.681, 8.557], [2.34, 0.419, 6.62], [9.569, 4.378, 13.094], [8.935, 7.883, 5.885], [7.305, 10.165, 7.471], [2.572, 7.806, 12.139], [7.77, 1.091, 12.57], [4.047, 4.688, 8.698], [1.264, 8.144, 6.384], [5.156, 1.198, 8.004], [0.493, 4.634, 6.284], [6.267, 7.762, 9.754], [2.824, 2.622, 10.792], [9.11, 1.648, 10.303], [9.471, 5.82, 8.031], [0.996, 1.225, 6.214], [10.416, 8.448, 5.481], [9.852, 5.85, 12.48], [2.024, 6.709, 6.138], [6.22, 2.295, 5.876], [6.49, 9.203, 6.423], [7.465, 2.416, 8.192], [5.609, 8.139, 7.278], [10.283, 7.022, 10.199], [2.268, 9.375, 6.097], [1.674, 10.228, 13.143], [5.518, 10.246, 5.688], [4.341, 4.992, 23.606], [2.62, 3.154, 18.134], [6.826, 10.24, 21.838], [8.301, 3.241, 23.225], [9.406, 6.785, 19.482], [2.862, 7.337, 18.294], [0.102, 10.379, 17.871], [1.576, 3.237, 21.84], [4.344, 8.489, 23.603], [6.823, 3.242, 21.843], [9.548, 3.249, 21.638], [4.344, 1.49, 23.603], [4.816, 7.33, 13.457], [5.711, 4.992, 22.133], [4.301, 10.243, 21.646], [5.263, 2.987, 17.965], [5.28, 4.86, 16.212], [1.576, 6.737, 21.842], [1.901, 1.485, 23.653], [9.596, 1.493, 23.592], [0.065, 8.516, 19.967], [0.462, 4.988, 22.125], [1.541, 8.697, 16.238], [7.155, 8.492, 23.654], [1.9, 4.985, 23.655], [6.781, 0.942, 15.981], [2.952, 5.06, 19.642], [5.532, 1.46, 19.95], [1.503, 1.321, 18.225], [0.466, 8.487, 22.122], [4.297, 6.743, 21.647], [5.46, 4.829, 19.858], [2.797, 9.982, 18.168], [0.068, 3.533, 17.84], [6.893, 1.386, 17.982], [5.538, 10.163, 17.961], [6.84, 8.479, 18.48], [0.466, 1.487, 22.122], [7.156, 1.49, 23.653], [6.617, 9.021, 14.552], [2.851, 3.074, 12.304], [9.412, 10.265, 19.539], [4.012, 3.18, 19.598], [1.901, 8.489, 23.653], [4.494, 9.974, 13.77], [6.825, 6.74, 21.843], [1.578, 10.238, 21.837], [1.48, 5.093, 18.174], [8.065, 10.065, 17.946], [3.972, 1.223, 15.942], [9.594, 4.993, 23.599], [9.253, 3.387, 19.377], [9.596, 8.489, 23.594], [8.302, 6.739, 23.226], [4.296, 3.246, 21.648], [9.549, 6.742, 21.638], [7.154, 4.99, 23.656], [3.046, 3.236, 23.232], [8.302, 10.239, 23.223], [5.713, 1.49, 22.131], [9.552, 10.241, 21.638], [3.048, 10.237, 23.229], [0.2, 6.595, 17.888], [6.461, 4.719, 17.918], [2.959, 1.399, 19.794], [4.28, 6.598, 19.548], [3.048, 6.737, 23.232], [5.714, 8.491, 22.131], [4.279, 10.394, 19.569], [9.754, 1.466, 14.863], [0.152, 5.012, 19.994], [5.104, 10.237, 15.655], [8.303, 7.359, 17.723], [8.001, 8.48, 20.034], [3.69, 3.21, 16.292], [5.736, 6.71, 18.154], [1.497, 1.834, 16.254], [8.14, 0.21, 14.426], [0.9, 0.098, 14.982], [8.851, 4.338, 14.517], [2.15, 4.229, 13.082], [8.119, 5.102, 19.305], [10.323, 3.249, 15.579], [3.01, 5.486, 13.574], [0.243, 1.522, 19.9], [3.424, 6.804, 12.811], [5.157, 8.501, 19.975], [7.839, 3.215, 17.645], [9.63, 9.335, 15.054], [4.012, 6.301, 15.346], [9.964, 8.493, 16.847]]}, "structure_after_r2SCAN": {"cell_angstrom": [10.5, 10.5, 29.0], "elements": "O Si O O Si Si O O O O O Si O Si O Si O O Si O O O O Si Si O Si O Si O Si O O O Si Si O O Si O O O Si O Si O Si Si Si O O O Si Si O O O Si O O O O O O O Si O O O O O O O O O Hf Hf O O O O O O O O Hf O O O O O O O Hf O O O O O O Hf Hf O O O O Hf O Hf Hf O O O Hf Hf O O O O Hf O O O Hf O Hf O O O Hf Hf Hf O Hf O Hf O Hf Hf Hf Hf O O Hf O O Yb O O Yb Yb O Be O Yb O O Be O O O Yb Yb", "tags": "1000001100100110001011011011110010101011100100010011000011100010000010102122111222221221122212122111122111111221111212211121222222222211112211111111111111111111111", "positions_angstrom": [[8.245, 9.465, 9.783], [5.124, 1.172, 6.366], [5.323, 3.706, 8.704], [8.865, 1.651, 6.069], [7.66, 2.62, 6.588], [10.136, 1.412, 7.039], [2.31, 4.846, 16.198], [3.504, 1.091, 10.346], [8.237, 4.099, 6.335], [4.528, 6.225, 8.71], [8.181, 1.327, 19.37], [8.641, 9.618, 8.196], [7.549, 8.554, 5.344], [5.484, 8.677, 13.233], [8.574, 3.51, 11.939], [0.167, 6.698, 8.73], [8.772, 8.165, 7.494], [3.753, 8.69, 9.171], [2.954, 10.148, 9.614], [9.89, 0.076, 7.917], [1.228, 2.382, 10.303], [0.558, 3.793, 13.37], [0.75, 8.021, 7.934], [9.702, 7.192, 11.697], [2.706, 8.376, 17.086], [2.434, 0.303, 8.229], [7.23, 8.557, 10.733], [8.146, 7.586, 11.613], [1.589, 8.98, 11.999], [3.234, 3.929, 9.916], [5.025, 7.752, 8.754], [9.002, 6.321, 5.525], [6.513, 2.119, 10.459], [10.246, 2.674, 8.067], [7.891, 2.097, 11.404], [6.013, 2.256, 8.9], [0.059, 8.415, 12.248], [3.163, 4.462, 7.306], [10.361, 2.26, 9.618], [1.704, 9.656, 10.489], [6.152, 9.129, 11.802], [3.552, 1.296, 5.985], [1.809, 5.321, 7.004], [4.057, 8.234, 16.159], [9.44, 5.14, 6.554], [1.423, 5.681, 8.557], [2.34, 0.419, 6.62], [9.497, 4.332, 13.071], [8.935, 7.883, 5.885], [7.305, 10.165, 7.471], [2.584, 7.731, 11.981], [7.746, 0.98, 12.49], [4.047, 4.688, 8.698], [1.264, 8.144, 6.384], [5.156, 1.198, 8.004], [0.493, 4.634, 6.284], [6.302, 7.745, 9.707], [2.841, 2.567, 10.774], [9.106, 1.683, 10.305], [9.471, 5.82, 8.031], [0.996, 1.225, 6.214], [10.416, 8.448, 5.481], [9.769, 5.817, 12.488], [2.024, 6.709, 6.138], [6.22, 2.295, 5.876], [6.49, 9.203, 6.423], [7.465, 2.416, 8.192], [5.609, 8.139, 7.278], [10.254, 6.976, 10.2], [2.268, 9.375, 6.097], [1.737, 10.141, 13.073], [5.518, 10.246, 5.688], [4.23, 4.757, 23.4], [2.546, 2.947, 17.975], [6.715, 10.005, 21.632], [8.19, 3.006, 23.019], [9.316, 6.544, 19.291], [2.801, 7.075, 18.089], [0.046, 10.177, 17.672], [1.465, 3.002, 21.633], [4.233, 8.254, 23.396], [6.712, 3.007, 21.637], [9.437, 3.014, 21.432], [4.233, 1.256, 23.397], [4.774, 7.188, 13.348], [5.6, 4.757, 21.927], [4.19, 10.008, 21.44], [5.2, 2.774, 17.795], [5.171, 4.649, 16.06], [1.465, 6.502, 21.636], [1.79, 1.25, 23.447], [9.485, 1.258, 23.385], [-0.025, 8.288, 19.76], [0.352, 4.753, 21.918], [1.478, 8.449, 16.07], [7.044, 8.257, 23.448], [1.79, 4.75, 23.448], [6.72, 0.763, 15.869], [2.893, 4.841, 19.455], [5.447, 1.232, 19.768], [1.432, 1.12, 18.069], [0.355, 8.252, 21.916], [4.186, 6.508, 21.441], [5.378, 4.607, 19.677], [2.706, 9.731, 18.028], [0.013, 3.27, 17.702], [6.815, 1.182, 17.853], [5.477, 9.938, 17.809], [6.779, 8.251, 18.315], [0.355, 1.252, 21.916], [7.046, 1.255, 23.447], [6.578, 8.854, 14.461], [2.84, 2.989, 12.298], [9.354, 10.046, 19.339], [3.942, 2.965, 19.409], [1.79, 8.254, 23.447], [4.443, 9.825, 13.696], [6.714, 6.505, 21.637], [1.468, 10.003, 21.63], [1.415, 4.857, 18.02], [7.994, 9.837, 17.8], [3.894, 0.966, 15.928], [9.483, 4.758, 23.393], [9.162, 3.164, 19.203], [9.485, 8.254, 23.388], [8.191, 6.504, 23.02], [4.185, 3.011, 21.442], [9.438, 6.507, 21.431], [7.043, 4.755, 23.45], [2.936, 3.002, 23.026], [8.191, 10.004, 23.017], [5.602, 1.255, 21.925], [9.441, 10.006, 21.431], [2.937, 10.002, 23.023], [0.129, 6.341, 17.725], [6.384, 4.498, 17.74], [2.893, 1.183, 19.588], [4.216, 6.373, 19.353], [2.937, 6.502, 23.026], [5.603, 8.256, 21.925], [4.197, 10.17, 19.381], [9.733, 1.311, 14.71], [0.069, 4.772, 19.81], [5.066, 10.038, 15.57], [8.24, 7.136, 17.556], [7.906, 8.217, 19.867], [3.606, 2.97, 16.122], [5.685, 6.479, 17.983], [1.465, 1.651, 16.105], [8.101, 0.055, 14.325], [0.854, -0.083, 14.873], [8.842, 4.261, 14.524], [2.081, 4.154, 12.992], [8.042, 4.882, 19.131], [10.331, 3.076, 15.456], [2.917, 5.421, 13.442], [0.171, 1.277, 19.732], [3.384, 6.718, 12.693], [5.069, 8.27, 19.782], [7.762, 2.992, 17.521], [9.584, 9.173, 14.914], [3.914, 6.12, 15.223], [9.9, 8.237, 16.661]]}, "run_times": ["melt and quench of 2 cells with the learned potential PET-MAD, 64 runs (163 atoms): 3,358 to 9,322 s each on 4 vCPUs (AMD EPYC).", "r²SCAN relaxation in VASP, 128 runs (163 atoms): 1,114 to 22,033 s each on 16 vCPUs (AMD EPYC, Intel Xeon).", "HSE06 single point in VASP, 4 runs (163 atoms): 1,211 to 2,397 s each on 16 vCPUs (AMD EPYC, Intel Xeon)."]}